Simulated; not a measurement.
{"formula": "Li2CuO2", "space_group": "Immm", "property": "band gap", "method": {"name": "HSE06, without phonons or spin–orbit coupling", "program": "our DFT code", "known_error": "In our tests on nine magnetic oxides of copper, HSE06's gap was always wider than the measured one, by 1.4 eV on average."}, "notes": ["Whether the gap is direct is judged in the zone of the magnetic cell, which is twice as large as the crystal's primitive cell and folds its bands.", "Excitations within a partly filled d shell can absorb light far below this gap.", "The remaining notes are on the crystal's structure and ground state.", "r²SCAN can choose the wrong magnetic order, or give one to a crystal that really has none."], "values": {"band_gap_eV": 3.47, "gap_type": "indirect", "least_direct_gap_eV": 3.95, "sizes_of_the_largest_moments_within_atomic_spheres_μB": {"Cu": 0.7, "O": 0.15}}, "measured": ["Measured: ordered moment 0.96 μB (orthorhombic Immm, for Cu, powder neutron diffraction).", "Measured: ordered moment 0.11 μB (orthorhombic Immm, single crystal, for O, 2 K, single-crystal neutron diffraction).", "Measured: ordered moment 0.963 μB (orthorhombic Immm, single crystal, for Cu, 2 K, single-crystal neutron diffraction).", "Measured: ordered moment 0.11 μB (for O, at 2 K, by neutron diffraction, on a single crystal)."], "structure": {"cell": {"a": 2.859, "b": 3.661, "c": 9.255}, "sites": [["Li", "4i", 0, 0, 0.289], ["Cu", "2a", 0, 0, 0], ["O", "4j", 0.5, 0, 0.1435]], "relaxed_in": "r²SCAN", "starting_structure": "a measured one from the Crystallography Open Database"}, "ground_state": {"method": "r²SCAN", "program": "our DFT code", "energy_above_hull_meV_per_atom": 0, "band_gap_eV": 1.31, "magnetic_order": "antiferromagnetic"}, "notes_on_the_results": {"notes": ["The remaining notes are on the crystal's structure and ground state.", "An estimate puts this formula's other structure higher. It rests on a stored DFT result in VASP's r²SCAN+rVV10, shifted by a fit to the scale of our DFT code's r²SCAN. Only the shift depends on a structure that a learned potential relaxed."]}, "run_times": {"this_property": ["Our DFT code, HSE06 single point with band energies (10 atoms, 72 k-points, bands at 10 k-points, spin-polarised): 17 s on 16 vCPUs (AMD EPYC)."]}}